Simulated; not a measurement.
{"title": "Pd dissolved in HfC", "series": ["Guests in HfC, between the sites", "Guests in HfC, on the C site", "Guests in HfC, on the Hf site", "Pd in conducting carbides, between the sites", "Pd in conducting carbides, on a metal's site", "Pd in conducting carbides, on a non-metal's site"], "method": "Plane-wave PAW DFT in our DFT code, in a neutral periodic cell of the ideal crystal, of fixed size, at 0 K, with no zero-point energy or spin–orbit coupling. The learned potentials PET-MAD-S 1.6 and PET-OMat-S 1.0 proposed starting structures, and give none of the values. r²SCAN relaxed them with quicker settings: a 2×2×2 k-mesh, a smearing of 0.2 eV, coarser grids, larger cores for a host's late metals, and plane waves that fade out around 390 eV. r²SCAN's energies are single points at those structures, on a 5×5×5 mesh (interpolated from a coarser one) with that cutoff at 390 eV and a search for lower electronic and magnetic states, and are extrapolated from a smearing of 0.1 eV to none. PBEsol, RPBE and optB86b-vdW gave single points on the coarse mesh, with spin only where r²SCAN has moments and with those structures stretched to each one's own lattice, and take r²SCAN's correction for the mesh.", "definitions": "A solution energy is that of putting one guest atom in the crystal, and is positive where that costs energy. The guest comes from face-centred cubic Pd. A removed host atom goes to a reservoir at either of two limits. Each is where the host meets that pure element (hexagonal close-packed Hf; diamond) or, if that comes first, where the other element's vacancies cost nothing. Each method has its own limits, which are named as in r²SCAN. These are outer bounds, which ignore antisites, the host's other compounds and any that the guest would form. A relaxation volume is by how much the defect would swell a free crystal, from the cell's pressure. The strain energy is roughly what that swelling would take off the solution energy, and hasn't been taken off. A route's highest saddle includes the making of any vacancy, and so is its activation energy in equilibrium, along its easiest direction. Routes and sites that aren't listed aren't compared, and may be lower.", "known_errors": "These solution energies haven't been checked against measurements. Interstitials' barriers in compounds haven't been checked against measurements. In compounds, activation energies were on average 51% off the measured ones, and 9 of 10 were too high. That misses our mark for the values. In tests, a final mesh 1.6 times as dense moved 9 solution energies by 0.03 eV on average (0.9% of their size, and 0.06 eV at most). Cells of twice the size moved 15 solution energies by 0.05 eV on average (1.4% of their size, and 0.19 eV at most). VASP in our DFT code's place moved 9 solution energies by 0.01 eV on average (0.3% of their size, and 0.03 eV at most).", "doubts": ["Some of these results are doubtful; see the notes after them."], "host": {"name": "HfC", "structure": "rock salt", "space_group": "Fm-3m (225)", "r²SCAN lattice constants, Å": [4.641, 4.641, 4.641], "r²SCAN bulk modulus, GPa": 245, "supercell": "128 sites, at least 13.13 Å from their images", "formation energy, eV per atom": {"r²SCAN": -1.14, "PBEsol": -1.0, "RPBE": -0.97, "optB86b-vdW": -1.05}, "r²SCAN mean Bader charges, e": {"Hf": 2.07, "C": -2.07}, "r²SCAN chemical potentials, in eV from the pure elements'": {"Hf-rich (where C vacancies cost nothing)": {"Hf": -0.84, "C": -1.44}, "C-rich": {"Hf": -2.28, "C": 0.0}}}, "sites": {"on the Hf site": {"solution energy, eV": {"against pure Hf": {"r²SCAN": 5.63, "PBEsol": 5.43, "RPBE": 5.28, "optB86b-vdW": 5.41}, "Hf-rich (where C vacancies cost nothing)": {"r²SCAN": 4.79, "PBEsol": 4.64, "RPBE": 4.45, "optB86b-vdW": 4.73}, "C-rich": {"r²SCAN": 3.35, "PBEsol": 3.42, "RPBE": 3.33, "optB86b-vdW": 3.31}}, "agreement": "r²SCAN, PBEsol, RPBE and optB86b-vdW put its value against pure Hf from 5.28 to 5.63 eV, a spread of 6% of r²SCAN's value.", "in r²SCAN": {"guest's nearest atoms' distances, Å": {"C": [2.33, 2.33, 2.33, 2.33, 2.34, 2.34]}, "guest's Bader charge, e": 0.45, "guest's Bader volume, Å³": 14.1, "guest's moment, μB": 0.0, "relaxation volume, Å³": -2.7, "those distances in the perfect crystal, Å": {"C": [2.32, 2.32, 2.32, 2.32, 2.32, 2.32]}, "guest's distance from the site, Å": 0.0, "largest move of a host atom, Å": 0.02, "strain energy of the fixed cell, eV": 0.0, "atoms around the guest (x y z from it, Å)": "C -2.33 0.00 0.00; C 0.00 -2.33 0.00; C 0.00 0.00 2.33; C 0.00 0.00 -2.33; C 0.00 2.34 0.00; C 2.34 0.00 0.00; Hf -2.31 -2.31 0.00; Hf -2.31 0.00 -2.31; Hf -2.31 0.00 2.31; Hf -2.31 2.31 0.00; Hf 0.00 -2.31 -2.31; Hf 0.00 -2.31 2.31; Hf 0.00 2.31 -2.31; Hf 2.31 -2.31 0.00; Hf 2.31 0.00 -2.31; Hf 0.00 2.31 2.31; Hf 2.31 2.31 0.00; Hf 2.31 0.00 2.31"}}, "on the C site": {"solution energy, eV": {"against pure C": {"r²SCAN": 4.09, "PBEsol": 4.05, "RPBE": 3.88, "optB86b-vdW": 4.02}, "Hf-rich (where C vacancies cost nothing)": {"r²SCAN": 2.65, "PBEsol": 2.83, "RPBE": 2.76, "optB86b-vdW": 2.61}, "C-rich": {"r²SCAN": 4.09, "PBEsol": 4.05, "RPBE": 3.88, "optB86b-vdW": 4.02}}, "agreement": "r²SCAN, PBEsol, RPBE and optB86b-vdW put its value against pure C from 3.88 to 4.09 eV, a spread of 5% of r²SCAN's value.", "in r²SCAN": {"guest's nearest atoms' distances, Å": {"Hf": [2.53, 2.53, 2.53, 2.53, 2.53, 2.53]}, "guest's Bader charge, e": -1.26, "guest's Bader volume, Å³": 18.8, "guest's moment, μB": 0.0, "relaxation volume, Å³": 14.9, "those distances in the perfect crystal, Å": {"Hf": [2.32, 2.32, 2.32, 2.32, 2.32, 2.32]}, "guest's distance from the site, Å": 0.0, "largest move of a host atom, Å": 0.21, "strain energy of the fixed cell, eV": 0.11, "atoms around the guest (x y z from it, Å)": "Hf -2.53 0.00 0.00; Hf 0.00 0.00 -2.53; Hf 0.00 -2.53 0.00; Hf 0.01 2.53 0.00; Hf 0.01 0.00 2.53; Hf 2.53 0.00 0.00; C -2.32 0.00 -2.33; C -2.32 -2.33 0.00; C 0.00 -2.33 -2.33; C -2.33 2.33 0.00; C 0.00 2.33 -2.33; C -2.33 0.00 2.33; C 0.00 2.33 2.33; C 2.33 0.00 -2.33; C 2.33 2.33 0.00; C 0.00 -2.33 2.33; C 2.33 0.00 2.33; C 2.33 -2.33 0.00"}}, "added, as an interstitial": {"solution energy, eV": {"r²SCAN": 7.11, "PBEsol": 6.78, "RPBE": 6.71, "optB86b-vdW": 6.94}, "agreement": "r²SCAN, PBEsol, RPBE and optB86b-vdW put it from 6.71 to 7.11 eV, a spread of 6% of r²SCAN's value.", "in r²SCAN": {"form": "The guest is on a site of C, 0.09 Å from its centre. An atom of C (2.1 Å from the guest) lies off the sites, 1.52 Å from an atom of C.", "guest's nearest atoms' distances, Å": {"C": [2.15], "Hf": [2.53, 2.53, 2.54, 2.54, 2.59, 2.59]}, "guest's Bader charge, e": -1.01, "guest's Bader volume, Å³": 17.6, "guest's moment, μB": 0.0, "relaxation volume, Å³": 21.3, "atoms around the guest (x y z from it, Å)": "C -1.06 -1.06 1.54; Hf 2.53 0.01 -0.10; Hf 0.01 2.53 -0.10; Hf -0.06 -2.54 -0.16; Hf -2.54 -0.06 -0.16; Hf -0.01 -0.01 -2.59; Hf 0.23 0.23 2.57; C -2.12 -0.17 2.18; C -0.17 -2.12 2.18; C 2.30 -2.32 -0.09; C -2.32 2.30 -0.09; C 2.38 0.01 2.25; C 0.01 2.38 2.25; C 2.32 2.32 -0.09; C 2.33 -0.01 -2.42; C -0.01 2.33 -2.42; C -0.02 -2.34 -2.42; C -2.34 -0.02 -2.42; C -2.43 -2.42 -0.15", "strain energy of the fixed cell, eV": 0.22}}}, "compared": {"Hf-rich (where C vacancies cost nothing)": {"lowest of these sites": {"r²SCAN": "C site", "PBEsol": "C site", "RPBE": "C site", "optB86b-vdW": "C site"}, "each route's highest saddle over the guest on its lowest site, or in a pair with a vacancy where that lies lower, eV": {"as an interstitial": {"r²SCAN": 6.58, "PBEsol": 6.52, "RPBE": 6.2, "optB86b-vdW": 6.65}, "by Hf vacancies": {"r²SCAN": 14.23, "PBEsol": 13.34, "RPBE": 12.41, "optB86b-vdW": 14.03}, "by C vacancies": {"r²SCAN": 3.72, "PBEsol": 3.49, "RPBE": 3.38, "optB86b-vdW": 3.61}}, "such a pair's depth under the lowest site, with its vacancy paid for and with no clusters, eV": {"on C sites": {"r²SCAN": 0.14, "PBEsol": 0.19, "RPBE": 0.16, "optB86b-vdW": 0.17}}, "lowest of these routes": {"r²SCAN": "by C vacancies", "PBEsol": "by C vacancies", "RPBE": "by C vacancies", "optB86b-vdW": "by C vacancies"}}, "C-rich": {"lowest of these sites": {"r²SCAN": "Hf site", "PBEsol": "Hf site", "RPBE": "Hf site", "optB86b-vdW": "Hf site"}, "each route's highest saddle over the guest on its lowest site, eV": {"as an interstitial": {"r²SCAN": 5.75, "PBEsol": 5.74, "RPBE": 5.48, "optB86b-vdW": 5.78}, "by Hf vacancies": {"r²SCAN": 10.51, "PBEsol": 10.13, "RPBE": 9.45, "optB86b-vdW": 10.32}, "by C vacancies": {"r²SCAN": 5.78, "PBEsol": 5.15, "RPBE": 4.9, "optB86b-vdW": 5.57}}, "lowest of these routes": {"r²SCAN": "as an interstitial", "PBEsol": "by C vacancies", "RPBE": "by C vacancies", "optB86b-vdW": "by C vacancies"}}}, "notes_on_the_results": {"doubts": ["The route by Hf vacancies has doubts, which its own record lists."]}, "run_times": ["r²SCAN relaxation of the perfect supercell, in our DFT code (128 atoms): 133 s on 16 vCPUs (AMD EPYC).", "r²SCAN single points at the full cutoff, on the fine mesh with a search for lower electronic states, and on the coarse mesh, in our DFT code (128 atoms): 695 s on 32 vCPUs (AMD EPYC).", "single points in PBEsol, RPBE, optB86b-vdW, in our DFT code (128 atoms): 339 s on 8 vCPUs (AMD EPYC).", "relaxations of a reference crystal or molecule in each functional, in our DFT code, 8 runs (1 to 8 atoms): 4 to 20 s each on 8 vCPUs (AMD EPYC, Intel Xeon).", "a search for single sites' forms with the learned potential PET-OMat-S 1.0, which only proposes structures, 2 runs (128 atoms): 50 to 61 s each on 4 vCPUs (Intel Xeon).", "r²SCAN relaxations of one site, in our DFT code, 2 runs (128 atoms): 204 to 212 s each on 8 vCPUs (AMD EPYC 9755).", "r²SCAN single points at the full cutoff, on the fine mesh with a search for lower electronic states, and on the coarse mesh, in our DFT code, 5 runs (128 to 129 atoms): 38 to 42 s each on one H100.", "single points in PBEsol, RPBE, optB86b-vdW, in our DFT code, 3 runs (128 to 129 atoms): 11 to 31 s each on one H100.", "a search for forms and paths with the learned potential PET-OMat-S 1.0, which only proposes structures (129 atoms): 877 s on 8 vCPUs (Intel Xeon).", "a stretch of the search for the lowest path, which is many r²SCAN relaxations and elastic bands, in our DFT code (129 atoms): 176 s on one H100."]}